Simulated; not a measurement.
{"formula": "Sc6Al2ON", "space_group": "Fm-3m", "property": "electric field gradients and quadrupole couplings", "method": {"name": "r²SCAN", "program": "dft", "known_error": "In our tests on 74 crystals, 83 quadrupole couplings of various elements lay typically 10% from the measured ones, and within 25% four times in five, though small ones can be far off."}, "notes": ["The gradients are for atoms at rest. Vzz is the tensor's principal value of largest size. A coupling is the size of eQVzz/h, for the isotope's tabulated quadrupole moment Q (Stone, IAEA, INDC(NDS)-0833, 2021)."], "values": {"sites": {"Sc": {"Vzz_1e21_V_per_m2": -4.73, "asymmetry": 0.0, "Vzz_axis": "along ⟨100⟩ (along its bonds to N and O)", "isotope": "45Sc", "quadrupole_coupling_size_MHz": 25.2, "highest_NQR_line_MHz": 5.39}, "Al": {"Vzz_1e21_V_per_m2": 0.0}, "O": {"Vzz_1e21_V_per_m2": 0.0}, "N": {"Vzz_1e21_V_per_m2": 0.0}}}, "structure": {"cell": {"a": 8.774}, "sites": [["Sc", "24e", 0.252, 0, 0], ["Al", "8c", 0.25, 0.25, 0.25], ["O", "4a", 0, 0, 0], ["N", "4b", 0.5, 0.5, 0.5]], "relaxed_in": "r²SCAN", "starting_structure": "a calculated one from the Alexandria database"}, "ground_state": {"method": "r²SCAN", "program": "dft", "energy_above_hull_meV_per_atom": 0, "magnetic_order": "none"}, "notes_on_the_results": {"notes": ["Among the atoms of Sc, Vzz lies along 3 different directions."]}, "run_times": {"this_property": ["r²SCAN single point with electric field gradients, 2 runs (10 atoms): 11 s (10×10×10 k-mesh) and 15 s (13×13×13 k-mesh) on 4 vCPUs (AMD EPYC)."]}}